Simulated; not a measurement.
{"formula": "Y4Ir3Ga", "space_group": "Pmm2", "property": "electric field gradients and quadrupole couplings", "method": {"name": "r²SCAN", "program": "dft", "known_error": "These runs use's own PAW data, which differ from the ground state's."}, "notes": ["The gradients are for atoms at rest. Vzz is the tensor's principal value of largest size. A coupling is the size of eQVzz/h, for the isotope's tabulated quadrupole moment Q (Stone, IAEA, INDC(NDS)-0833, 2021). A site's number counts its element's sites in the structure's order.", "Spin–orbit coupling is left out, which can move the gradients at and beside Ir. In our tests it moved some heavy elements' by next to nothing, and Bi's in Bi₂Se₃ by over half."], "caution": "Some of these results are doubtful; see the notes after them.", "structure": {"cell": {"a": 3.921, "b": 4.241, "c": 10.588}, "sites": [["Y", "1a", 0, 0, 0], ["Y", "1b", 0, 0.5, 0.2988], ["Y", "1c", 0.5, 0, 0.5048], ["Y", "1d", 0.5, 0.5, 0.7801], ["Ir", "1a", 0, 0, 0.7295], ["Ir", "1b", 0, 0.5, 0.5677], ["Ir", "1c", 0.5, 0, 0.2133], ["Ga", "1d", 0.5, 0.5, 0.0802]], "relaxed_in": "r²SCAN", "starting_structure": "a calculated one from the Alexandria database"}, "values": {"sites": {"Y1": {"Vzz_1e21_V_per_m2": -4.91, "asymmetry": 0.56}, "Y2": {"Vzz_1e21_V_per_m2": 2.18, "asymmetry": 0.91}, "Y3": {"Vzz_1e21_V_per_m2": -2.69, "asymmetry": 0.36}, "Y4": {"Vzz_1e21_V_per_m2": 4.48, "asymmetry": 0.91}, "Ir1": {"Vzz_1e21_V_per_m2": 15.1, "asymmetry": 0.31, "Vzz_axis": "along a", "isotope": "191Ir", "quadrupole_coupling_size_MHz": 298, "highest_NQR_line_MHz": 151}, "Ir2": {"Vzz_1e21_V_per_m2": 16.0, "asymmetry": 0.6, "Vzz_axis": "along a", "isotope": "191Ir", "quadrupole_coupling_size_MHz": 316, "highest_NQR_line_MHz": 167}, "Ir3": {"Vzz_1e21_V_per_m2": 26.3, "asymmetry": 0.22, "Vzz_axis": "along a", "isotope": "191Ir", "quadrupole_coupling_size_MHz": 519, "highest_NQR_line_MHz": 261}, "Ga": {"Vzz_1e21_V_per_m2": 8.3, "asymmetry": 0.55, "isotope": "69Ga", "quadrupole_coupling_size_MHz": 34.3, "highest_NQR_line_MHz": 18.0}}}, "ground_state": {"method": "r²SCAN", "program": "dft", "energy_above_hull_meV_per_atom": 68, "magnetic_order": "none"}, "notes_on_the_results": {"notes": ["By Löwdin's projections in the DFT code, Ir1's d orbitals hold 8.21 electrons, and dxy + dx²−y² − (dxz + dyz)/2 − dz² is −0.10, with z along the axis of Vzz; Ir2's d orbitals hold 8.22 electrons, and dxy + dx²−y² − (dxz + dyz)/2 − dz² is −0.07, with z along the axis of Vzz; Ir3's d orbitals hold 8.17 electrons, and dxy + dx²−y² − (dxz + dyz)/2 − dz² is −0.12, with z along the axis of Vzz. These counts move charge from anions to cations, so they compare only between sites with like neighbours, and to about 0.03 electron. A positive imbalance makes Vzz more positive, but uneven p orbitals, which aren't counted, often outweigh it.", "The gradient at Ir1, Ir2 and Ir3 is less sure than the known error says.", "At Y1, Y2, Y3, Y4 and Ga, a coarser mesh of k-points may change the gradient by up to a quarter, or by 0.04 × 10²¹ V/m² where it is small.", "Where the asymmetry is near 1, Vzz's sign and axis say little."]}, "run_times": {"this_property": ["r²SCAN single point with electric field gradients (8 atoms, 2,340 k-points): 3.8 min on 4 vCPUs (Intel Xeon).", "r²SCAN single point with electric field gradients on a coarser k-mesh as a check (8 atoms, 1,056 k-points): 35 s on 4 vCPUs (Intel Xeon).", "r²SCAN single point (8 atoms, 528 k-points): 47 s on 4 vCPUs (AMD EPYC).", "Together these used 21 vCPU-minutes."]}}